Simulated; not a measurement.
{"formula": "Sc2SiAs", "space_group": "Cmcm", "property": "orbital make-up of the electronic states", "method": {"name": "r²SCAN, with Löwdin's projections of the states", "program": "our DFT code", "known_error": "In our tests on 61 crystals, our DFT code and VASP agreed within 0.05 eV on a centre and 1 point on a share nine times in ten, but another choice of orbitals often changes a share by 10 to 60% of itself, and typically moves a centre by 0.1 eV, or by 0.3 for an early metal's d and 0.7 for a metal's p."}, "notes": ["Our DFT code projects the states on free atoms' orbitals, made orthogonal by Löwdin's method, and our own script averages over energy, so counts and shares are approximate.", "A shell's centre is the mean energy of the middle 80% of its filled states, over all its element's atoms, and its marks are the means around their 10% and 90% points. Its count includes its share of the bonds, so a formally empty shell has one too.", "Energies are from the Fermi level, and states are counted down to −17 eV. A shell may have gaps between its marks, so its centre is a mean and needn't be a level. Weight in a distant band can pull a mark far out, and the centre too.", "Densities of states are of both spins, and are converged to about 5%, except beside narrow peaks and in dips. Those at the Fermi level are averaged over about 0.1 eV, so beside a steep edge they take in its tail.", "The rest of the states lies in shells that aren't named, such as most elements' outer s, or in no orbital, as between the atoms. Most metals' empty p shells aren't projected on, so their neighbours' counts and shares take in part of that weight.", "The d shell of Sc is wide enough to take in part of the neighbours' states, so its weight in the filled states and at the Fermi level can be too high."], "structure": {"cell": {"a": 3.968, "b": 20.922, "c": 3.746}, "sites": [["Sc", "4c", 0, 0.063, 0.25], ["Sc", "4c", 0, 0.3166, 0.25], ["Si", "4c", 0, 0.461, 0.25], ["As", "4c", 0, 0.1875, 0.25]], "relaxed_in": "r²SCAN", "starting_structure": "a calculated one from the Alexandria database"}, "values": {"filled_shells": {"Sc 3d": {"electrons_per_atom": 1.9, "centre_eV": -2.28, "lower_mark_eV": null, "upper_mark_eV": -0.3}, "Si 3p": {"electrons_per_atom": 3.1, "centre_eV": -3.24, "lower_mark_eV": null, "upper_mark_eV": -1.3}, "As 4s": {"electrons_per_atom": 1.6, "centre_eV": -10.94, "lower_mark_eV": -11.6, "upper_mark_eV": -9.9}, "As 4p": {"electrons_per_atom": 4.1, "centre_eV": -2.86, "lower_mark_eV": -4.4, "upper_mark_eV": -1.6}}, "states_at_the_fermi_level_per_eV_per_atom": 0.3, "mean_states_per_eV_per_atom_in_ranges_from_the_fermi_level": {"−1.5 to 0 eV": 0.3, "−0.3 to 0 eV": 0.36, "0 to 0.3 eV": 0.28, "0 to 1.5 eV": 0.51}, "shares_at_the_fermi_level_percent": {"Sc 3d": 73, "Si 3p": 15, "As 4p": 5, "the rest": 6}, "states_at_the_fermi_level_per_eV_per_atom_of_its_element": {"Sc 3d": 0.44, "Si 3p": 0.19, "As 4s": 0.001, "As 4p": 0.059}}, "ground_state": {"method": "r²SCAN", "program": "our DFT code", "energy_above_hull_meV_per_atom": 31, "magnetic_order": "none"}, "notes_on_the_results": {"notes": ["Part of Sc 3d lies far down, among the s bands, which pull its lower mark down to −6.7 eV, so that isn't given as a value.", "Part of Si 3p lies far down, among the s bands, which pull its lower mark down to −6.9 eV, so that isn't given as a value.", "Within 1.5 eV of the Fermi level the density of states, per eV and atom and averaged over about 0.1 eV, is highest (0.98) at +1.20 eV. Within 1.5 eV of the Fermi level it is lowest (0.16) at −0.90 eV."]}, "run_times": {"this_property": ["Our DFT code, r²SCAN single point with density of states (8 atoms, 810 k-points, 5,202-point k-mesh for the density of states): 39 s on 16 vCPUs (AMD EPYC)."]}}